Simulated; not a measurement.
{"material": "A free film of wurtzite (P6₃mc) GaN with (0001) faces, 6 layers of cations thick, in a 2×2 cell, at its crystal's own lattice, with 3 × (NH2⁻ added on the polarisation's positive face and H⁺ added on its negative one) in the cell", "series": ["A free film of a compound in the phase wurtzite (P6₃mc) with (0001) faces, 6 layers of cations thick, in a 2×2 cell, at its crystal's own lattice, with 3 × (NH2⁻ added on the polarisation's positive face and H⁺ added on its negative one) in the cell. What changes is the compound.", "A free film of wurtzite (P6₃mc) GaN with (0001) faces, 6 layers of cations thick, in a 2×2 cell, at its crystal's own lattice. What changes is what cancels the polarisation's bound charge.", "A free film of wurtzite (P6₃mc) GaN with (0001) faces, 6 layers of cations thick, in a 2×2 cell, at its crystal's own lattice, with n × (NH2⁻ added on the polarisation's positive face and H⁺ added on its negative one) in the cell. What changes is the number n."], "method": "Plane-wave PAW DFT in VASP 6.6.1, with static nuclei and a 600 eV cutoff, on a neutral periodic film of Ga24N27H9 with 14 Å of vacuum and a dipole correction. It was cut from the crystal's r²SCAN+rVV10 structure (indexed on a cell of 3.185, 3.185 and 5.188 Å at 90.0°, 90.0° and 120.0°), with a face of 6.369 × 6.369 Å at 60.0°. Energies are on a 3×3 k-mesh. Levels are on a 3×3 one with Γ, which can miss a band's edge, and so are HSE06's energies, as differences from r²SCAN+rVV10's. One-shot HSE06 is HSE06's energy and levels on r²SCAN+rVV10's orbitals, without self-consistency. There is no vibrational energy, substrate or electrode. The learned potential PET-MAD, with an electrostatic term of ours, relaxed 1062 arrangements of a face on 1 cut of the crystal, with the inside held, and then 27 whole films. It also relaxed 2 starts made from the forms that like films take at another thickness or strain, in a smaller cell or in a like compound. With steps from PET-MAD, r²SCAN+rVV10 relaxed 3 structures, and this is the lowest that keeps the phase. The others ended +0.00 and +0.11 eV from it. No larger cell was searched, and no other phase unless this film or a like one fell into it. Its cations were cut only as they can be in the face's smallest cell. Every atom was free, with no symmetry. The other functionals' values are single points on that structure and on its crystal's. By our own marks, a film keeps its phase if at most a twentieth of its middle layers' bonds break, as few are new, and as vectors they lie within 0.28 Å of the crystal's on average. A bond that moves by over 1.2 Å counts as broken.", "known_errors": ["We have no measured energy for this sort of ending.", "The crystals' ionisation energies in HSE06, one-shot or self-consistent, against 9 from photoemission on oxides and GaN: 7% off on average (our mark is 10%), and 3 are too large in size; the changes between them are 71% off (mark 50%), and 24 of 27 go the right way. This missed our marks.", "A search with twice the effort, from another seed, found a lower form, by over 0.02 J/m², in 3 of 34 films with an ending or moved ions that keep their phase. The largest gain was 0.09 J/m², or 8% of their mean surface energy.", "The records give the forms so found, but a film with no such start may have missed as much.", "With hydrogen on the faces, the levels depend on which of several nearly tied arrangements is lowest. In 33 of our first 94 watered films with several forms, those within 0.1 eV of each other differed by over 0.5 eV in the vacuum's step, and by up to 1.9 eV, or 30% of an ionisation energy.", "In PBEsol, Quantum ESPRESSO's energies for each area differ from VASP's by 1.1% on average, in 82 of our bare films.", "On average over the 22 of our bare GaN films that had both, one-shot HSE06 differs from self-consistent HSE06 by 0.2% in the energy for each area, +0.15 eV (+2.4%) in the ionisation energy and -0.00 eV (-0.1%) in the gap."], "thickness_at_the_crystal's_density_nm": 1.56, "r²SCAN+rVV10_phase": "Of the 48 bonds that its middle has as cut, it has broken 0, and it has made 0 new. As vectors they lie 0.03 Å from the crystal's. The coordination there is 4.0. So it keeps its phase.", "energies": {"about": "The film's energy over that of its crystal and the gases, for the area of its two faces, so it's their mean. The cell takes up 3 NH3, as free molecules at 0 K.", "surface_energy_J_per_m2": {"r²SCAN+rVV10": 0.56, "r²SCAN": 0.452, "PBEsol": 0.404, "LDA": 0.309, "one-shot HSE06": 0.468, "spread_as_percent_of_the_main_value": 45}, "the_compound's_usual_phase": "wurtzite (P6₃mc)", "the_film's_energy_over_that_phase's_crystal_and_the_gases_meV_per_cation": {"r²SCAN+rVV10": 102.2, "r²SCAN": 82.6, "PBEsol": 73.7, "LDA": 56.6, "one-shot HSE06": 85.6}, "energy_of_the_change_from_the_bare_film_eV": {"for": "each pair of charges", "r²SCAN+rVV10": -4.308, "r²SCAN": -4.158, "PBEsol": -3.919, "LDA": -4.259, "methods_agree_on_the_sign": "yes"}}, "r²SCAN+rVV10_stress": {"about": "The film's stress beyond its crystal's, as the mean of its two faces. It's positive where a face would shrink, and x is along the cell's first axis.", "surface_stress_N_per_m": {"xx": 0.05, "yy": 0.82, "xy": -0.67}}, "r²SCAN+rVV10_polarisation": {"the_crystal's_bound_charge_by_formal_charges": "2.96 e on each face of the cell (135 μC/cm²), positive on the top", "opposite_charge_of_the_moved_ions_e": 3, "cations'_mean_shift_against_the_anions_along_x_y_and_the_normal_A": {"in_the_crystal": [0.0, 0.0, 0.64], "in_the_film's_middle": [0.0, 0.0, 0.647]}, "about_that_shift": "The film's is the crystal's, plus the mean change in each middle cation's offset from the centre of the 5 anions that are its nearest in the unstrained crystal.", "that_shift_in_the_middle_along_the_crystal's_as_percent_of_it": 101}, "levels_eV": {"the_top's_vacuum_over_the_bottom's": {"r²SCAN+rVV10": 1.42, "r²SCAN": 1.44, "PBEsol": 1.4, "LDA": 1.37}, "about_the_edges": "Against the vacuum beside each face. The film's own edges are its last filled and first empty levels, wherever in the film they lie. The crystal's edges are those of the bulk, placed by the mean potential at the middle layers' cations, so they leave out surface states and confinement.", "the_film's_own_edges": {"r²SCAN+rVV10": {"top": {"ionisation_energy": 5.65, "electron_affinity": 3.34}, "bottom": {"ionisation_energy": 4.23, "electron_affinity": 1.91}, "gap": 2.32}, "one-shot HSE06": {"top": {"ionisation_energy": 6.22, "electron_affinity": 3.04}, "bottom": {"ionisation_energy": 4.79, "electron_affinity": 1.62}, "gap": 3.18}}, "the_crystal's_edges": {"r²SCAN+rVV10": {"top": {"ionisation_energy": 5.69, "electron_affinity": 3.41}, "bottom": {"ionisation_energy": 4.27, "electron_affinity": 1.99}, "gap": 2.28}, "one-shot HSE06": {"top": {"ionisation_energy": 6.24, "electron_affinity": 3.08}, "bottom": {"ionisation_energy": 4.82, "electron_affinity": 1.66}, "gap": 3.16}}}, "r²SCAN+rVV10_structure": {"about": "Coordinations are Hoppe's effective ones, with their weighted bond lengths. An anion's charge is Bader's, with its hydrogens'. A face's anions are those down to 1.2 Å under its outer layer of cations.", "space_group_within_0.05_A": "Cm", "its_cut_leaves_two_like_faces": false, "the_crystal": {"coordination": 4.0, "bond_A": 1.949, "bader_charge_e": 1.62, "anions": ["8 N on 4 cations at 1.95 Å, -1.62 e"]}, "layers_of_cations_from_the_top": {"coordination": [3.9, 4.0, 4.0, 4.0, 4.0, 4.0], "bond_A": [1.962, 1.95, 1.948, 1.948, 1.949, 1.937], "bader_charge_e": [1.62, 1.62, 1.62, 1.62, 1.62, 1.63]}, "spacings_between_them_A": [2.601, 2.593, 2.592, 2.592, 2.598], "their_changes_from_the_crystal's_percent": [0.3, -0.1, -0.1, -0.1, 0.2], "each_face's_anions_and_any_foreign_ones_inside": {"top": ["4 N on 4 cations at 1.96 Å, -1.61 e", "2 NH2 on 1 cation at 1.91 Å, -0.58 e", "1 NH2 on 2 cations at 2.07 Å, -0.50 e"], "bottom": ["1 N on 3 cations at 1.88 Å, -1.60 e", "3 NH on 3 cations at 1.96 Å, -1.10 e"]}, "cell_A": [[6.369, 0.0, 0.0], [3.185, 5.516, 0.0], [0.0, 0.0, 30.9]], "fractional_positions": {"H": "0.8940 0.6421 0.7737; 0.6418 0.8969 0.7737; 0.5152 0.2608 0.7726; 0.2583 0.5153 0.7726; 0.9988 0.9984 0.7667; 0.1531 0.1527 0.7636; 0.8368 0.3318 0.2263; 0.3321 0.8365 0.2263; 0.3322 0.3319 0.2263", "N": "0.8156 0.8157 0.7627; 0.3462 0.3463 0.7596; 0.0729 0.0727 0.7467; 0.6554 0.6552 0.6818; 0.6759 0.1567 0.6778; 0.1567 0.6759 0.6778; 0.1806 0.1804 0.6727; 0.8296 0.8295 0.5943; 0.3332 0.8332 0.5935; 0.8333 0.3331 0.5935; 0.3386 0.3385 0.5924; 0.1675 0.1674 0.5099; 0.1649 0.6689 0.5094; 0.6690 0.1648 0.5094; 0.6665 0.6664 0.5093; 0.3337 0.3336 0.4258; 0.8342 0.3331 0.4257; 0.3333 0.8340 0.4257; 0.8334 0.8332 0.4253; 0.1671 0.1669 0.3418; 0.1685 0.6660 0.3416; 0.6663 0.1682 0.3416; 0.6662 0.6660 0.3416; 0.3339 0.8329 0.2594; 0.8332 0.3336 0.2594; 0.3340 0.3337 0.2593; 0.8337 0.8334 0.2574", "Ga": "0.8257 0.8257 0.7007; 0.3428 0.3428 0.6979; 0.3052 0.8595 0.6978; 0.8597 0.3050 0.6978; 0.6627 0.6626 0.6165; 0.6694 0.1634 0.6147; 0.1635 0.6694 0.6147; 0.1716 0.1715 0.6116; 0.8322 0.8320 0.5310; 0.3342 0.8325 0.5305; 0.8327 0.3340 0.5305; 0.3356 0.3355 0.5299; 0.1671 0.1669 0.4469; 0.6680 0.1656 0.4465; 0.1658 0.6678 0.4465; 0.6671 0.6669 0.4464; 0.3346 0.3344 0.3629; 0.8321 0.3342 0.3628; 0.3345 0.8318 0.3628; 0.8336 0.8334 0.3621; 0.1671 0.1668 0.2796; 0.1532 0.6737 0.2783; 0.6740 0.1529 0.2783; 0.6740 0.6737 0.2782"}}, "run_times": ["a crystal's r²SCAN+rVV10 relaxation in VASP, with steps from PET-MAD (4 atoms): 391 s on 8 vCPUs (AMD EPYC).", "a search of the faces with the learned potential PET-MAD, 5 runs (12 to 60 atoms): 56 to 419 s each on 16 vCPUs (AMD EPYC, Intel Xeon).", "a film's r²SCAN+rVV10 relaxation in VASP, with steps from PET-MAD, 3 runs (60 atoms): 704 to 2,229 s each on 32 vCPUs (AMD EPYC, Intel Xeon).", "relaxations with the learned potential PET-MAD, 3 runs (12 to 60 atoms): 34 to 86 s each on 8 vCPUs (AMD EPYC, Intel Xeon).", "a film's single points in VASP, in r²SCAN+rVV10, r²SCAN, PBEsol and the LDA, with Bader's charges by critic2 (60 atoms): 1,016 s on 32 vCPUs (AMD EPYC).", "a film's one-shot HSE06 single point in VASP, after one in r²SCAN+rVV10 (60 atoms): 1,296 s on 16 vCPUs (AMD EPYC).", "a crystal's single points in VASP, in r²SCAN+rVV10, r²SCAN, PBEsol and the LDA, with Bader's charges by critic2 (16 atoms): 402 s on 16 vCPUs (AMD EPYC).", "a crystal's one-shot HSE06 single point in VASP, after one in r²SCAN+rVV10 (16 atoms): 633 s on 16 vCPUs (AMD EPYC).", "a crystal's single points in VASP, in r²SCAN+rVV10, r²SCAN, PBEsol and the LDA, with Bader's charges by critic2, 2 runs (4 atoms): 160 to 286 s each on 8 vCPUs (AMD EPYC).", "a crystal's one-shot HSE06 single point in VASP, after one in r²SCAN+rVV10 (4 atoms): 320 s on 8 vCPUs (AMD EPYC).", "a film's r²SCAN+rVV10 relaxation in VASP, with steps from PET-MAD, 3 runs (12 atoms): 466 to 2,249 s each on 8 vCPUs (AMD EPYC, Intel Xeon).", "a film's single points in VASP, in r²SCAN+rVV10, r²SCAN, PBEsol and the LDA, with Bader's charges by critic2 (12 atoms): 1,601 s on 8 vCPUs (AMD EPYC).", "a film's r²SCAN+rVV10 single point in VASP, as a triplet (12 atoms): 935 s on 8 vCPUs (AMD EPYC).", "a molecule's r²SCAN+rVV10 relaxation in VASP, and its single points in the other functionals (4 atoms): 344 s on 16 vCPUs (Intel Xeon)."]}